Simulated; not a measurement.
{"material": "amorphous Si₅₃B₃₈Zn₉ oxide", "family": "silicate glasses and oxynitrides", "design": {"base": "Si", "second": "B", "second_percent": 38, "third": "Zn", "third_percent": 9, "fourth": null, "fourth_percent": 0, "nitrogen": 0}, "nominal_atomic_percent": {"B": 13.97, "O": 63.24, "Si": 19.49, "Zn": 3.31}, "method": "The learned potential PET-MAD-S 1.6 cooled 6 melts of about 100 atoms (starting temperature 4300 to 4500 K) at 120 K/ps, with its pressure corrected to DFT's, to 45% of their starting temperature, and then to 300 K in a few ps. r²SCAN+rVV10 then relaxed each glass's atoms and volume at 0 K. Springs kept the hot anions from pairing. So fast a quench leaves more disorder than a real glass has, and the composition may really crystallise or unmix. VASP then calculated the cells in r²SCAN+rVV10 at one k-point, without spin. A cell counts as relaxed if no force is over 0.15 eV/Å. A learned potential proposes how the ions follow a strain or a field, and directions in which it slides are pinned. That can leave one cell's modulus a fifth too high. The moduli are Voigt's averages, an upper bound. Neighbours are counted within 1.32 times the cation's usual distance to its three nearest anions, and their means are over the cations. The mean bond length averages each kind of bond's median. The formation energy is from the elements' crystals and molecules, whose runs had their own cutoff and k-meshes, with no correction. The electrons' responses are plain r²SCAN's. The spectrum is of independent electrons on a finer mesh, with the empty bands raised by HSE06's shift. Tauc's line is fitted where α is 30,000 to 200,000 per cm, and no gap is given where it ends well below the cells' lowest transitions. The index is at 633 nm, from ε∞ in a finite field, with that spectrum's dispersion.", "check_against_measurements": {"summary": "Against measurements on dense films and bulk glasses of oxides and oxynitrides, this method's mean error, and its root-mean-square error in a change, were: density 1% low and 5% (45 cases); Young's modulus 18% low and 21% (29 cases); index 1% high and 3% (34 cases); dielectric constant κ 3% low and 37% (76 cases); Tauc gap 13% low and 23% (31 cases, and 1 with no value). Over amorphous materials of all sorts, they were 1% high and 2% for 50 bond lengths, and 1% high and 13% for 53 coordination numbers. No formation energy or thermal conductivity was compared.", "properties": {"density": {"bar": "met", "least_change_taken_as_resolved": "12%"}, "Young's modulus": {"bar": "missed, with an error in a change of 21% (23% among films), against a bar of 11% and 64% for predicting no change", "least_change_taken_as_resolved": "26%"}, "refractive index": {"bar": "missed, with an error in a change of 4.1% among films, against a bar of 3.5% and 19% for predicting no change", "least_change_taken_as_resolved": "7%"}, "dielectric constant κ": {"bar": "missed, with an error in a change of 37% (45% among films), against a bar of 15% and 90% for predicting no change", "least_change_taken_as_resolved": "57%"}, "Tauc gap": {"bar": "missed, with an error in a change of 23%, against a bar of 9% and 39% for predicting no change", "least_change_taken_as_resolved": "26%"}, "mean bond length": {"bar": "missed, with an error in a change of 2.7% among films, against a bar of 2% and 22% for predicting no change", "least_change_taken_as_resolved": "4%"}, "mean coordination number": {"bar": "missed, with an error in a change of 13% (15% among films), against a bar of 10% and 69% for predicting no change", "least_change_taken_as_resolved": "17%"}}}, "density_g_per_cm3": {"mean": 2.358, "standard_error": 0.021, "cells": 6}, "youngs_modulus_gpa": {"mean": 48.507, "standard_error": 2.751, "cells": 6}, "refractive_index": {"mean": 1.501, "standard_error": 0.006, "cells": 4}, "static_dielectric_constant": {"mean": 4.46, "standard_error": 0.03, "cells": 4}, "tauc_gap_ev": {"mean": 6.463, "standard_error": 0.309, "cells": 4}, "mean_coordination": {"mean": 3.661, "standard_error": 0.018, "cells": 6}, "mean_bond_length_angstrom": {"mean": 1.578, "standard_error": 0.003, "cells": 6}, "formation_energy_ev_per_atom": {"mean": -2.707, "standard_error": 0.007, "cells": 6}, "reuss_lower_bound_on_youngs_modulus_gpa": 35.695, "neighbours": {"B": {"O": {"number": 3.095, "median_distance_angstrom": 1.373}}, "O": {"B": {"number": 0.684, "median_distance_angstrom": 1.373}, "Si": {"number": 1.237, "median_distance_angstrom": 1.62}, "Zn": {"number": 0.208, "median_distance_angstrom": 2.002}}, "Si": {"O": {"number": 4.017, "median_distance_angstrom": 1.62}}, "Zn": {"O": {"number": 3.95, "median_distance_angstrom": 2.002}}}, "spectrum": {"note": "Near and below the gap it includes the defect states that so fast a quench leaves.", "photon_energy_ev": [5.5, 6.0, 6.5, 7.0, 7.5, 8.0, 8.5, 9.0, 9.5], "epsilon_2": [0.005, 0.024, 0.068, 0.091, 0.145, 0.206, 0.29, 0.438, 0.79]}, "notes_on_the_results": {"remarks": ["HSE06's highest filled and lowest empty levels at Γ, which may be a defect's, lie 6.13, 5.89, 5.84, 5.38 eV apart in the cells. It puts the six levels on each side of the gap 1.25 eV further apart, on average, than r²SCAN does.", "Tauc's line is fitted to the cells' mean r²SCAN spectrum of independent electrons, raised by that much, where α is 30,000 to 200,000 cm⁻¹. α first reaches 10,000 cm⁻¹ at 6.25 eV and 100,000 cm⁻¹ at 8.95 eV.", "The cells' own indices are 1.510, 1.501, 1.507, 1.484, and those cells' mean density is 2.352 g/cm³."]}, "run_times": ["melt and quench on the learned potential PET-MAD-S 1.6 (with VASP's single points, to correct its pressure), 6 runs (98 to 103 atoms): 3,967 to 7,510 s each on 4 vCPUs (AMD EPYC, Intel Xeon).", "r²SCAN+rVV10 relaxation in VASP, 6 runs (98 to 103 atoms): 442 to 1,000 s each on 16 vCPUs (AMD EPYC, Intel Xeon).", "r²SCAN response to a field in VASP, 4 runs (98 to 101 atoms): 988 to 1,672 s each on 16 vCPUs (AMD EPYC).", "r²SCAN response to a field in VASP (again, by damped steps, as the Born charges had missed their sum rule), 2 runs (100 to 101 atoms): 1,908 to 4,777 s each on 16 vCPUs (AMD EPYC).", "r²SCAN+rVV10 force constants in VASP, 4 runs (98 to 101 atoms): 846 to 1,333 s each on 16 vCPUs (AMD EPYC, Intel Xeon).", "r²SCAN+rVV10 elastic constants in VASP, 6 runs (98 to 103 atoms): 1,621 to 2,292 s each on 16 vCPUs (AMD EPYC, Intel Xeon).", "HSE06 levels in VASP, 4 runs (98 to 101 atoms): 115 to 269 s each on 16 vCPUs (AMD EPYC, Intel Xeon).", "r²SCAN optical spectrum in VASP, 4 runs (98 to 101 atoms): 362 to 707 s each on 16 vCPUs (AMD EPYC, Intel Xeon)."]}